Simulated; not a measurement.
{"formula": "NiCuZnAl", "space_group": "F-43m", "property": "optical response and colour of a metal", "method": {"name": "r²SCAN", "program": "dft", "known_error": "In our tests on 21 metals, its reflectance near 633 nm missed the measured one by 4 percentage points in the median, but by 19 to 28 in copper, TiN and AuAl₂, and in an earlier test by 38 in VN."}, "notes": ["The spectrum is that of independent particles, without local fields or spin–orbit coupling. The free electrons' damping isn't calculated, but taken as 0.1 eV. The transitions between bands are smeared by 0.1 eV, and their lifetimes, which would smooth peaks and dips, are left out.", "A reflectance is a flat surface's at normal incidence, and the colour is that of its mirror reflection in daylight. They and ε are means over polarisations. The film is free-standing and has that mean ε, and the sunlight is AM1.5G. The sphere is far smaller than the wavelength, and a value for a range is a mean over photon energy. The dip is the lowest clear local minimum from 390 to 750 nm, and its place is only rough.", "r²SCAN puts the filled d bands of Cu too high, so any transitions from them begin too low, in a true metal by some tenths of an eV.", "The lowest plasmon is taken as the first energy at which ε₁ rises through zero with an ε₂ under 2, or under 5 if that zero is sharp. The strongest peak of energy loss can lie far higher. Over 8 eV ε₁ often grazes zero, so the plasmon can be many eV wide, and another zero could have counted. Its energy hasn't been tested against measurement."], "structure": {"cell": {"a": 5.788}, "sites": [["Ni", "4a", 0, 0, 0], ["Cu", "4b", 0.5, 0.5, 0.5], ["Zn", "4c", 0.25, 0.25, 0.25], ["Al", "4d", 0.75, 0.75, 0.75]], "relaxed_in": "r²SCAN", "starting_structure": "a calculated one from the Open Quantum Materials Database"}, "values": {"unscreened_plasma_energy_of_free_electrons_eV": 8.05, "lowest_plasmon_eV": 16.09, "interband_onset_eV": null, "reflectance_percent": {"450 nm": 48, "550 nm": 28, "633 nm": 52, "650 nm": 57}, "permittivity_at_633_nm": {"ε1": -3.9, "ε2": 6.0}, "dip_in_reflectance": {"wavelength_nm": 530, "reflectance_percent": 26}, "interband_ε2": {"0.5 eV": 13, "0.75 eV": 5.0, "1 eV": 2.9, "1.25 eV": 1.9, "1.5 eV": 2.2, "2 eV": 5.2, "3 eV": 18, "5 eV": 11}, "plasmonic_quality_−ε1/ε2_at_633_nm": 0.65, "colour_CIELAB": {"L*": 66, "a*": 25, "b*": -13, "C*": 28}, "sunlight_absorbed_by_an_opaque_piece_percent": 30, "daylight_through_a_10_nm_film_percent": 54, "absorption_of_a_small_sphere_in_water_um2_per_um3": {"400 to 700 nm": 21, "700 to 1350 nm": 4.1}, "mean_interband_ε2_from_800_to_2500_nm": 4.0}, "ground_state": {"method": "r²SCAN", "program": "dft", "energy_above_hull_meV_per_atom": 67, "magnetic_order": "none"}, "notes_on_the_results": {"notes": ["The mean ε₁ first rises through zero at 2.20 eV, but with an ε₂ of 5.5 that is too damped to count as a plasmon. The lowest zero that is sharp, or has little loss, is the plasmon at 16.09 eV.", "Up to 8 eV, the mean ε₂ of the transitions between bands has local peaks of 18 at 2.9 eV and 12 at 5.2 eV. It is already over 1 at 0.3 eV, the lowest energy that is looked at, so no onset is given. A clear window, in which it stays under 1 just above the plasmon, is looked for only where the plasmon lies under 5 eV.", "Between 0.5 and 5 eV, a small sphere of it in water absorbs with its most prominent peak at 2.05 eV, where its cross-section for each volume is 36 μm² per μm³ and ε is −2.6 + 6.0i. The sphere's plasmon needs ε₁ near −3.5 and a small ε₂."]}, "run_times": {"this_property": ["r²SCAN single point with independent-particle optics (4 atoms, 11×11×11 k-mesh, 49 bands, k·p interpolation between the k-points): 40 s on 4 vCPUs (Intel Xeon)."]}}